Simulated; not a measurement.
{"formula": "La2ScCu", "space_group": "P4mm", "property": "magnetic moments under pressure", "method": {"name": "r²SCAN, from cells of slightly less and more volume with the shape and atoms relaxed, at 0 K", "program": "dft", "known_error": "In our tests of r²SCAN on three strongly magnetic metals, the net moment's fall with pressure was within 12% of the measured one in two of them, but three times too small in YFe₂, and in 29 crystals whose d ln m/d ln V was 1 or more, another meta-GGA found no magnetic order in half, and typically differed by a factor of two in the rest."}, "caution": "Some of these results are doubtful; see the notes after them.", "structure": {"cell": {"a": 3.491, "c": 8.85}, "sites": [["La", "1a", 0, 0, 0], ["La", "1b", 0.5, 0.5, 0.337], ["Sc", "1a", 0, 0, 0.6269], ["Cu", "1b", 0.5, 0.5, 0.7698]], "relaxed_in": "r²SCAN", "starting_structure": "a calculated one from the Alexandria database"}, "values": {"log_moment_slope_with_log_volume": null, "hydrostatic_bulk_modulus_GPa": 36.1}, "ground_state": {"method": "r²SCAN", "program": "dft", "energy_above_hull_meV_per_atom": 94, "magnetic_order": "antiferromagnetic"}, "notes_on_the_results": {"notes": ["With 2% less and more volume (steps of 0.02 in ln V), and the shape and atoms relaxed, in the same magnetic order, the pressure changes by +0.54 and −0.91 GPa, which is a bulk modulus of 36.1 GPa. Each 1% of volume changes a by 0.06% and c by 0.88%.", "The integral of the spin density's size, which is 0.32 μB per atom, changes by +32.85% when squeezed and by −9.64% when stretched. Those make no single slope, as where the spin state changes. The squeezed side alone gives a d ln m/d ln V of −16.42 and the stretched side −4.82, and neither counts as a result.", "Its elastic constants didn't settle whether the structure is mechanically stable, and these results are for it with its symmetry kept.", "The remaining notes are on the crystal's structure and ground state.", "DFT often gives a metal weak moments that the real one lacks, so this one's may not be real."]}, "run_times": {"this_property": ["r²SCAN relaxation in a fixed cell, 7 runs (8 atoms, 392 k-points, spin-polarised): from 2.0 min (3 steps) to 3.9 min (5 steps) on 16 vCPUs (Intel Xeon), summing to 19 min."]}}